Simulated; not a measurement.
{"formula": "CoNiZn2", "space_group": "P4/mmm", "property": "plasma frequency and Fermi velocity", "method": {"name": "r²SCAN", "program": "The DFT code and BoltzTraP2 26.3.1", "known_error": "In our tests on 28 metals, its plasma frequencies missed the measured ones by 13% in the median and were mostly too high, most of all in the magnets Fe and FeSn, at 1.7 and 2.6 times the measured."}, "notes": ["BoltzTraP2 interpolated the bands from 888 irreducible k-points. The sums over the Fermi surface are at 300 K, without spin–orbit coupling, averaged over magnetic domains. The plasma frequency is Drude's, unscreened. All electrons are taken to have one mean free path λ, which isn't calculated. Correlations that make electrons heavier are left out.", "These are the figures of the magnetic order that is given, and can change much with that order.", "The remaining notes are on the crystal's structure and ground state.", "r²SCAN puts the magnetic metals Cr, Fe and Co too low in energy beside many of their compounds, so one that has been made can seem unstable, most of all where that element is among its competing phases.", "r²SCAN can give a metal moments that are too large, or that the real one lacks, and can choose the wrong order."], "caution": "The crystal's structure or ground state is in some doubt; see the notes after the results.", "values": {"plasma_frequency_eV": 3.72, "rms_fermi_velocity_1e5_m_per_s": 4.14, "resistivity_times_mean_free_path_1e-16_ohm_m2": 16.3, "lowest_plasma_frequency_eV": 3.59, "highest_plasma_frequency_eV": 3.79, "resistivity_times_mean_free_path_along_best_axis_1e-16_ohm_m2": 16.2, "resistivity_times_mean_free_path_along_worst_axis_1e-16_ohm_m2": 16.6}, "structure": {"cell": {"a": 4.016, "c": 2.909}, "sites": [["Co", "1a", 0, 0, 0], ["Ni", "1c", 0.5, 0.5, 0], ["Zn", "2e", 0, 0.5, 0.5]], "relaxed_in": "r²SCAN", "starting_structure": "a calculated one from the Alexandria database"}, "ground_state": {"method": "r²SCAN", "program": "dft", "energy_above_hull_meV_per_atom": 79, "magnetic_order": "antiferromagnetic"}, "notes_on_the_results": {"notes": ["The plasma frequency is 3.79 eV in the ab plane and 3.59 along c, with a root mean square of 3.72. On their own k-mesh, these sums have 0.36 states per eV and atom at the Fermi level.", "The resistivity times λ is 16.2 × 10⁻¹⁶ Ω m² in the ab plane and 16.6 along c, with a harmonic mean of 16.3.", "The remaining notes are on the crystal's structure and ground state.", "Another structure of this formula, one built by analogy with a form of NiRhZn₂, in space group Fm-3m, lies 8 meV per atom below the crystal.", "A non-collinear magnetic order, of which none was calculated, is likely to be lower."]}, "run_times": {"this_property": ["r²SCAN single point with band energies, 6 runs (8 atoms, 864 k-points, spin-polarised): from 16 s (bands at 320 k-points) to 29 s (bands at 444 k-points) on 16 vCPUs (AMD EPYC), summing to 2.2 min.", "BoltzTraP2, band interpolation and Boltzmann transport, 3 runs (8 atoms, 12 bands): from 10 s (144 irreducible k-points) to 14 s (888 irreducible k-points) on 4 vCPUs (AMD EPYC), summing to 34 s.", "Together these used 38 vCPU-minutes."]}}